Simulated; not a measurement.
{"formula": "Rb4PbO3", "space_group": "Pbca", "property": "Bader charges", "method": {"name": "r²SCAN, with Bader's analysis of the density", "program": "our DFT code", "known_error": "In our tests on over 100 crystals, our DFT code's and VASP's mean charges of an element differed by 0.01 e in the median, and by about 0.3 e at most, in perchlorates, where our DFT code's match a calculation with all the electrons."}, "notes": ["A Bader charge is not an oxidation state: in a salt it's usually smaller, and in an alloy it also counts how the atoms share the space.", "Our own script averages the atoms' charges, and gives any maximum of the density on a bond between two like atoms of a non-metal or metalloid to those atoms.", "The values leave out spin–orbit coupling.", "The remaining notes are on the crystal's structure and ground state.", "The gap in r²SCAN is typically 20 to 30% too narrow, by our tests."], "structure": {"cell": {"a": 6.802, "b": 11.917, "c": 19.752}, "sites": [["Rb", "8c", 0.0449, 0.1184, 0.2017], ["Rb", "8c", 0.1269, 0.6718, 0.653], ["Rb", "8c", 0.2292, 0.1895, 0.4438], ["Rb", "8c", 0.2483, 0.0569, 0.0353], ["Pb", "8c", 0.1113, 0.5645, 0.8476], ["O", "8c", 0.0373, 0.5987, 0.1574], ["O", "8c", 0.043, 0.1451, 0.5683], ["O", "8c", 0.1225, 0.0152, 0.9005]], "relaxed_in": "r²SCAN", "starting_structure": "a measured one from the Crystallography Open Database"}, "values": {"mean_charges_e": {"Rb": 0.79, "Pb": 0.89, "O": -1.36}, "mean_basin_volumes_Å3": {"Rb": 27.2, "Pb": 33.5, "O": 19.3}}, "ground_state": {"method": "r²SCAN", "program": "our DFT code", "energy_above_hull_meV_per_atom": 0, "magnetic_order": "none"}, "run_times": {"this_property": ["Our DFT code, r²SCAN single point with Bader charges (64 atoms, 30 k-points): 83 s on 16 vCPUs (Intel Xeon)."]}}